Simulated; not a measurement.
{"material": "amorphous SiO₂/largely crystalline HfO₂ with an oxide layer of 75% V and 25% Be", "family": "dipole layers between amorphous silica and largely crystalline hafnia", "design": {"dopant": "Be", "codopant": "V", "share": 75}, "added_cations_1e14_per_cm2": {"Be": 1.81, "V": 5.44}, "method": "Learned potentials made this structure. NEP89 quenched the two films, and PET-MAD relaxed them, and then, with every mass set to 25 u, melted the middle of the stack at 5000 K, held it at 3200 K for 4.5 ps, cooled it to 1400 K in 9 ps and then to 100 K, and relaxed it. r²SCAN at 500 eV (PAW, Γ point, dipole correction) then relaxed it for up to 12 steps, towards 0.12 eV/Å. Atoms tagged 0 stayed where the potentials put them, and those tagged 2 moved as one body. The undoped stacks' and crystalline oxides' values were calculated beforehand in the DFT code, with the same PAW files. A threshold shift is the vacuum step of a blank, which is the same stack with a layer of HfO₂, less this stack's.", "check_against_measurements": "This method missed its check: for six elements, differences between mean shifts were 0.32 V off, where 0.25 was allowed and predicting no change gives 0.44. That supports a large change's direction, and not its size. The other quantities are unchecked. No measured shift was compared for Be. No measured shift was compared for V.", "limits": "There is no silicon channel, gate metal or fixed charge, and the layer was put at the interface by hand. The potentials have no explicit long-range electrostatics. PET-MAD's energies favour large dipoles more than r²SCAN's do, so it probably exaggerates differences between layers. The slab's free faces can set its gap. The melt's height is fixed by an assumed volume for each oxide, which the added thickness mostly repeats.", "note": "This is one small glass. Its step scatters from glass to glass by 0.6 to 1.2 V, depending on the layer, so only the mean of many is a prediction. A state's shares are as the DFT code divides it among the atoms, and another division would give other shares.", "zero_of_the_shifts": "The blank only adds HfO₂ to HfO₂, which should shift nothing, yet its vacuum step lies 0.26 ± 0.05 V from that of the stack with no layer, for an unknown cause. So the zero of these shifts is unsure by about that much, and those from the blank were mostly more negative than the measured ones.", "threshold_shift_of_all_cells_V": {"mean": 0.0, "standard_error": 0.072, "cells": 127, "mean_from_the_stack_with_no_layer": 0.265}, "r2SCAN": {"vacuum_step_hafnia_less_silica_eV": -2.708, "slab_gap_eV": 1.534, "highest_filled_state_shares": {"O": 0.94, "Si": 0.03, "Hf": 0.0, "Be": 0.02, "V": 0.01}, "lowest_empty_state_shares": {"O": 0.25, "Si": 0.0, "Hf": 0.03, "Be": 0.0, "V": 0.72}, "threshold_shift_V": 1.018, "largest_force_left_eV_per_angstrom": 0.062, "dopants": {"Be": {"effective_coordination_number": 3.15, "oxygen_bond_angstrom": 1.605, "share_of_its_oxygens_on_Si": 0.43, "share_of_its_oxygens_on_Hf": 0.57}, "V": {"effective_coordination_number": 3.86, "oxygen_bond_angstrom": 1.715, "share_of_its_oxygens_on_Si": 0.12, "share_of_its_oxygens_on_Hf": 0.71}}, "Si_O_Si_bridges": 43, "oxygens_on_one_Si": 10, "O_O_bonds": 0}, "structure_from_the_learned_potentials": {"cell_angstrom": [10.5, 10.5, 29.0], "elements": "O O O O O O O O O Si O O Si Si O Si Si Si O O O O O O O Si O O O O O Si O O O O O O O O O O Si Si Si O Si O O O Si O O O Si Si O O Si Si Si O Si O Si Si O O Si O Si Si O Hf O O O O O O O Hf Hf O O O Hf Hf O Hf O O O Hf Hf O Hf O O O Hf O O O O O O Hf O O O O Hf O O Hf O Hf Hf O O O O Hf O Hf O O O O O Hf O Hf Hf O Hf Hf O Hf O Hf O O Be O O O O V O O V O O O O V O V O O V V O O Be O O", "tags": "1001000100101011101011011101100011011110001100100000001011101111101100002221211212211121211222111111121212112122211111221221121112222212212221221111111111111111111111111", "positions_angstrom": [[2.233, 2.446, 10.197], [7.977, 2.748, 6.723], [0.426, 9.484, 7.305], [2.174, 7.217, 11.638], [2.584, 2.646, 5.595], [4.185, 0.449, 6.056], [9.515, 9.741, 5.118], [1.469, 5.804, 9.626], [2.039, 4.202, 7.622], [7.746, 1.691, 7.918], [0.577, 9.491, 11.708], [6.371, 1.012, 7.462], [3.197, 1.829, 9.042], [0.568, 9.525, 5.679], [4.069, 1.284, 14.602], [5.122, 4.452, 9.238], [1.179, 5.947, 11.207], [9.56, 9.828, 8.093], [6.377, 10.334, 10.254], [1.297, 8.131, 5.181], [8.543, 6.089, 9.967], [3.935, 0.499, 9.591], [8.597, 4.931, 5.481], [3.638, 5.423, 17.563], [7.486, 2.101, 9.468], [1.924, 2.927, 11.715], [0.085, 3.268, 6.093], [8.526, 8.745, 12.06], [5.283, 4.747, 10.827], [8.351, 9.051, 7.337], [9.152, 0.88, 7.923], [5.559, 10.349, 6.714], [3.189, 2.817, 12.741], [7.984, 7.628, 14.806], [2.138, 6.81, 7.357], [0.195, 0.157, 14.3], [9.627, 9.224, 9.572], [6.827, 1.864, 12.066], [1.552, 4.503, 11.807], [9.245, 4.48, 8.065], [2.243, 1.184, 7.748], [7.773, 6.522, 7.432], [8.659, 5.769, 11.549], [3.746, 7.867, 11.776], [9.147, 3.828, 6.557], [1.614, 5.299, 5.298], [3.083, 2.526, 14.332], [8.038, 7.598, 5.096], [1.598, 0.23, 5.346], [6.657, 4.666, 8.692], [1.607, 3.85, 6.103], [4.051, 5.562, 8.615], [10.165, 6.702, 6.461], [6.602, 9.758, 5.575], [7.352, 1.09, 10.758], [1.216, 6.734, 6.022], [0.752, 1.984, 12.306], [6.031, 4.469, 13.337], [5.004, 9.781, 9.545], [2.69, 1.112, 6.178], [5.803, 5.544, 12.174], [10.203, 6.345, 11.759], [9.602, 9.632, 11.157], [4.384, 8.526, 10.426], [0.259, 1.73, 13.844], [8.066, 5.465, 8.613], [4.397, 2.993, 8.862], [8.857, 0.585, 11.118], [8.619, 6.443, 6.06], [5.19, 9.317, 7.946], [2.451, 5.576, 8.37], [8.099, 9.102, 5.726], [5.64, 3.926, 22.087], [4.171, 7.426, 23.474], [2.875, 2.179, 23.849], [4.294, 0.818, 18.174], [5.317, 9.176, 23.9], [7.076, 5.527, 20.087], [9.62, 2.506, 17.048], [8.17, 3.927, 21.897], [8.456, 4.543, 15.302], [6.757, 5.676, 22.378], [1.506, 2.179, 22.374], [4.19, 9.291, 19.702], [0.092, 8.792, 16.598], [4.896, 3.505, 18.426], [1.508, 9.178, 22.372], [3.338, 7.348, 19.74], [0.068, 2.176, 23.901], [2.937, 0.398, 19.782], [3.203, 8.995, 12.834], [2.876, 9.181, 23.847], [2.874, 5.682, 23.848], [4.17, 0.426, 23.477], [8.315, 3.884, 19.767], [4.335, 5.521, 20.066], [3.065, 3.955, 19.803], [6.644, 0.613, 18.423], [1.178, 5.381, 16.631], [2.46, 9.571, 15.426], [8.097, 0.507, 19.802], [2.921, 7.428, 21.89], [3.403, 3.817, 15.317], [5.315, 5.675, 23.9], [1.718, 2.232, 20.247], [8.125, 5.679, 23.853], [4.278, 2.035, 20.31], [7.574, 3.146, 13.39], [0.39, 3.928, 22.088], [9.387, 2.14, 20.033], [0.392, 7.428, 22.087], [0.069, 9.178, 23.9], [9.421, 7.427, 23.48], [1.578, 0.453, 18.265], [9.777, 7.711, 19.459], [4.271, 9.846, 14.488], [1.841, 7.524, 18.376], [0.272, 6.119, 18.4], [4.169, 3.925, 23.478], [8.171, 0.428, 21.895], [1.673, 9.28, 20.28], [8.127, 2.179, 23.855], [8.172, 7.426, 21.895], [0.29, 2.068, 18.563], [1.775, 5.584, 20.106], [6.758, 2.178, 22.38], [7.435, 9.102, 20.243], [6.866, 2.26, 20.208], [5.093, 7.377, 18.582], [2.92, 0.428, 21.891], [5.642, 0.428, 22.088], [9.423, 0.426, 23.478], [0.392, 0.428, 22.084], [1.506, 5.679, 22.374], [5.591, 9.3, 18.036], [5.317, 2.176, 23.904], [6.758, 9.177, 22.377], [0.506, 9.176, 18.516], [5.644, 7.426, 22.086], [9.42, 3.927, 23.481], [8.126, 9.18, 23.852], [5.77, 5.458, 18.473], [2.918, 3.928, 21.893], [0.068, 5.678, 23.902], [1.48, 8.59, 12.525], [4.646, 6.689, 12.395], [4.995, 9.3, 16.233], [9.342, 2.383, 14.07], [7.996, 10.242, 14.246], [0.847, 9.256, 15.09], [7.056, 2.446, 15.48], [7.396, 3.953, 17.946], [2.573, 4.456, 16.73], [1.518, 2.284, 14.756], [10.103, 4.378, 19.074], [7.22, 6.405, 12.07], [9.174, 6.417, 17.216], [7.834, 7.185, 16.473], [9.624, 0.118, 18.659], [5.352, 1.94, 18.954], [6.498, 6.164, 16.701], [2.081, 3.309, 18.003], [7.565, 8.9, 13.55], [8.174, 3.328, 16.335], [5.834, 9.104, 13.407], [8.602, 4.252, 12.067], [8.487, 7.925, 20.348], [7.429, 8.527, 17.447], [0.856, 8.08, 13.924]]}, "structure_after_r2SCAN": {"cell_angstrom": [10.5, 10.5, 29.0], "elements": "O O O O O O O O O Si O O Si Si O Si Si Si O O O O O O O Si O O O O O Si O O O O O O O O O O Si Si Si O Si O O O Si O O O Si Si O O Si Si Si O Si O Si Si O O Si O Si Si O Hf O O O O O O O Hf Hf O O O Hf Hf O Hf O O O Hf Hf O Hf O O O Hf O O O O O O Hf O O O O Hf O O Hf O Hf Hf O O O O Hf O Hf O O O O O Hf O Hf Hf O Hf Hf O Hf O Hf O O Be O O O O V O O V O O O O V O V O O V V O O Be O O", "tags": "1001000100101011101011011101100011011110001100100000001011101111101100002221211212211121211222111111121212112122211111221221121112222212212221221111111111111111111111111", "positions_angstrom": [[2.205, 2.441, 10.165], [7.977, 2.748, 6.723], [0.426, 9.484, 7.305], [2.216, 7.242, 11.575], [2.584, 2.646, 5.595], [4.185, 0.449, 6.056], [9.515, 9.741, 5.118], [1.459, 5.782, 9.62], [2.039, 4.202, 7.622], [7.746, 1.691, 7.918], [0.653, 9.592, 11.651], [6.371, 1.012, 7.462], [3.198, 1.822, 9.028], [0.568, 9.525, 5.679], [4.189, 1.29, 14.525], [5.122, 4.45, 9.221], [1.216, 5.952, 11.196], [9.56, 9.828, 8.093], [6.402, 10.334, 10.236], [1.297, 8.131, 5.181], [8.569, 6.11, 9.952], [3.946, 0.502, 9.602], [8.597, 4.931, 5.481], [3.837, 5.457, 17.472], [7.486, 2.12, 9.464], [1.95, 2.946, 11.674], [0.085, 3.268, 6.093], [8.622, 8.74, 11.99], [5.288, 4.753, 10.813], [8.351, 9.051, 7.337], [9.152, 0.88, 7.923], [5.559, 10.349, 6.714], [3.261, 2.756, 12.626], [8.196, 7.592, 14.602], [2.138, 6.81, 7.357], [0.32, 0.244, 14.329], [9.653, 9.215, 9.562], [6.843, 1.841, 12.051], [1.653, 4.537, 11.825], [9.245, 4.48, 8.065], [2.243, 1.184, 7.748], [7.773, 6.522, 7.432], [8.695, 5.776, 11.52], [3.798, 7.859, 11.724], [9.147, 3.828, 6.557], [1.614, 5.299, 5.298], [3.226, 2.539, 14.225], [8.038, 7.598, 5.096], [1.598, 0.23, 5.346], [6.657, 4.666, 8.692], [1.607, 3.85, 6.103], [4.051, 5.562, 8.615], [10.165, 6.702, 6.461], [6.602, 9.758, 5.575], [7.366, 1.088, 10.725], [1.216, 6.734, 6.022], [0.749, 2.076, 12.329], [6.067, 4.449, 13.29], [5.025, 9.79, 9.526], [2.69, 1.112, 6.178], [5.829, 5.546, 12.139], [10.241, 6.332, 11.757], [9.667, 9.681, 11.112], [4.442, 8.508, 10.389], [0.351, 1.822, 13.888], [8.066, 5.465, 8.613], [4.395, 2.991, 8.866], [8.88, 0.608, 11.099], [8.619, 6.443, 6.06], [5.19, 9.317, 7.946], [2.451, 5.576, 8.37], [8.099, 9.102, 5.726], [5.982, 3.952, 21.831], [4.512, 7.453, 23.218], [3.217, 2.206, 23.594], [4.588, 0.864, 17.914], [5.659, 9.202, 23.644], [7.432, 5.572, 19.85], [9.914, 2.591, 16.885], [8.512, 3.954, 21.641], [8.55, 4.624, 15.107], [7.099, 5.702, 22.122], [1.848, 2.206, 22.119], [4.481, 9.3, 19.45], [0.24, 8.691, 16.456], [5.177, 3.524, 18.15], [1.849, 9.204, 22.116], [3.646, 7.329, 19.473], [0.41, 2.202, 23.645], [3.261, 0.425, 19.521], [3.271, 9.021, 12.753], [3.218, 9.207, 23.591], [3.216, 5.709, 23.592], [4.512, 0.453, 23.221], [8.654, 3.91, 19.508], [4.684, 5.517, 19.876], [3.368, 4.007, 19.533], [6.937, 0.625, 18.183], [1.432, 5.432, 16.376], [2.584, 9.532, 15.331], [8.404, 0.539, 19.544], [3.262, 7.454, 21.634], [3.652, 3.866, 15.122], [5.657, 5.702, 23.644], [2.057, 2.256, 19.993], [8.467, 5.706, 23.598], [4.627, 2.054, 20.071], [7.599, 3.162, 13.301], [0.732, 3.955, 21.832], [9.705, 2.167, 19.802], [0.733, 7.455, 21.831], [0.411, 9.204, 23.644], [9.763, 7.454, 23.224], [1.896, 0.466, 18.012], [10.068, 7.75, 19.23], [4.379, 9.852, 14.375], [2.123, 7.56, 18.14], [0.526, 6.177, 18.134], [4.511, 3.952, 23.222], [8.512, 0.454, 21.639], [1.981, 9.329, 20.043], [8.469, 2.206, 23.599], [8.514, 7.453, 21.64], [0.601, 2.08, 18.331], [2.117, 5.629, 19.873], [7.1, 2.205, 22.124], [7.731, 9.126, 19.987], [7.183, 2.286, 19.956], [5.402, 7.369, 18.371], [3.262, 0.455, 21.635], [5.984, 0.455, 21.832], [9.765, 0.453, 23.222], [0.734, 0.454, 21.828], [1.848, 5.706, 22.118], [5.889, 9.295, 17.823], [5.659, 2.203, 23.648], [7.1, 9.204, 22.121], [0.813, 9.213, 18.308], [5.986, 7.453, 21.831], [9.762, 3.954, 23.225], [8.468, 9.207, 23.597], [6.094, 5.453, 18.279], [3.26, 3.955, 21.637], [0.41, 5.705, 23.646], [1.558, 8.645, 12.404], [4.674, 6.686, 12.39], [5.172, 9.273, 16.073], [9.43, 2.479, 14.189], [8.135, 10.243, 14.179], [0.962, 9.26, 14.984], [7.183, 2.479, 15.371], [7.702, 3.948, 17.728], [2.823, 4.517, 16.52], [1.668, 2.375, 14.726], [10.443, 4.451, 18.891], [7.251, 6.394, 12.05], [9.374, 6.342, 17.033], [8.06, 7.136, 16.257], [9.933, 0.154, 18.415], [5.66, 1.964, 18.696], [6.7, 6.154, 16.472], [2.353, 3.336, 17.752], [7.672, 8.916, 13.463], [8.447, 3.322, 16.067], [5.946, 9.111, 13.304], [8.638, 4.241, 11.998], [8.772, 7.938, 20.092], [7.693, 8.504, 17.202], [0.931, 8.119, 13.794]]}, "run_times": ["melt and quench of 2 cells with the learned potential PET-MAD, 64 runs (169 atoms): 3,076 to 5,686 s each on 4 vCPUs (AMD EPYC, Intel Xeon).", "r²SCAN relaxation, 127 runs (169 atoms): 107 to 1,197 s each on 16 vCPUs (AMD EPYC, Intel Xeon).", "HSE06 single point, 4 runs (169 atoms): 589 to 665 s each on 16 vCPUs (AMD EPYC)."]}